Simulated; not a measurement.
{"formula": "Cs2LiVO4", "space_group": "Cmc2_1", "property": "elastic stiffness", "method": {"name": "r²SCAN, from the stresses under strains of about 1% with the atoms relaxed, at 0 K", "program": "dft", "known_error": "In our tests of r²SCAN on semiconductors and insulators without moments, the bulk modulus was typically 6% from the measured one (167 crystals), and the shear modulus 4%, mostly too high (57)."}, "notes": ["The constants are the independent ones, in Voigt's notation, with x along a and y in the plane of a and b.", "The first three moduli are a polycrystal's, as Hill's means of Reuss's and Voigt's bounds, and they give the sound speeds and the Debye temperature. The hydrostatic bulk modulus is a single crystal's, in the limit of zero pressure. The minimum conductivity is Cahill's estimate of what vibrations alone would carry in the same solid fully disordered, at high temperature, and isn't the crystal's.", "An elastically stable crystal can still have unstable vibrations.", "The remaining notes are on the crystal's structure and ground state.", "In a chromate or an alkali metal's vanadate, the gap in r²SCAN can be too wide, as four were by 15 to 23% in our tests."], "caution": "Some of these results are doubtful; see the notes after them.", "values": {"bulk_modulus_GPa": 32.5, "shear_modulus_GPa": 11.8, "young_modulus_GPa": 31.6, "poisson_ratio": 0.34, "elastically_stable": true, "elastic_constants_GPa": {"C11": 83.9, "C12": 17.7, "C13": 15.0, "C22": 45.5, "C23": 19.8, "C33": 64.7, "C44": 5.6, "C55": 6.4, "C66": 11.0}, "density_g_per_cm3": 4.25, "hydrostatic_bulk_modulus_GPa": 31.8, "bulk_modulus_bounds_GPa": [31.8, 33.2], "shear_modulus_bounds_GPa": [9.6, 14.0], "universal_anisotropy_index": 2.4, "bulk_over_shear_modulus": 2.75, "young_moduli_along_x_y_z_GPa": [76.1, 37.3, 55.4], "linear_compressibilities_along_x_y_z_per_TPa": [7.07, 15.2, 9.15], "longitudinal_sound_speed_km_per_s": 3.37, "transverse_sound_speed_km_per_s": 1.67, "mean_sound_speed_km_per_s": 1.87, "debye_temperature_K": 209, "minimum_lattice_thermal_conductivity_W_per_m_K": 0.53}, "structure": {"cell": {"a": 6.029, "b": 12.244, "c": 8.2}, "sites": [["Cs", "4a", 0, 0.0704, 0], ["Cs", "4a", 0, 0.3935, 0.1363], ["Li", "4a", 0, 0.2044, 0.4144], ["V", "4a", 0, 0.2999, 0.6961], ["O", "4a", 0, 0.1629, 0.6508], ["O", "4a", 0, 0.3612, 0.5084], ["O", "8b", 0.2344, 0.3356, 0.8021]], "relaxed_in": "r²SCAN", "starting_structure": "a measured one from the Crystallography Open Database"}, "ground_state": {"method": "r²SCAN", "program": "dft", "energy_above_hull_meV_per_atom": 0, "magnetic_order": "none"}, "notes_on_the_results": {"notes": ["The crystal is so anisotropic that its polycrystal's shear modulus, and what follows from that, is only a rough guide."]}, "run_times": {"this_property": ["r²SCAN relaxation in a fixed cell for the elastic constants, 6 runs (16 atoms, 72 k-points): from 10 s (2 steps) to 37 s (5 steps) on 16 vCPUs (AMD EPYC), summing to 2.3 min.", "r²SCAN relaxation in a fixed cell for the elastic constants (16 atoms, 72 k-points, 5 steps): 98 s on 4 vCPUs (Intel Xeon Platinum 8259CL).", "Together these used 43 vCPU-minutes."]}}